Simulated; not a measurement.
{"material": "amorphous SiO₂/largely crystalline HfO₂ with an oxide layer of 75% Ca and 25% Mg", "family": "dipole layers between amorphous silica and largely crystalline hafnia", "design": {"dopant": "Ca", "codopant": "Mg", "share": 25}, "added_cations_1e14_per_cm2": {"Ca": 5.44, "Mg": 1.81}, "method": "Learned potentials made this structure. NEP89 quenched the two films, and PET-MAD relaxed them, and then, with every mass set to 25 u, melted the middle of the stack at 5000 K, held it at 3200 K for 4.5 ps, cooled it to 1400 K in 9 ps and then to 100 K, and relaxed it. r²SCAN at 500 eV (PAW, Γ point, dipole correction) then relaxed it for up to 12 steps, towards 0.12 eV/Å. Atoms tagged 0 stayed where the potentials put them, and those tagged 2 moved as one body. The undoped stacks' and crystalline oxides' values were calculated beforehand in the DFT code, with the same PAW files. A threshold shift is the vacuum step of a blank, which is the same stack with a layer of HfO₂, less this stack's.", "check_against_measurements": "This method missed its check: for six elements, differences between mean shifts were 0.32 V off, where 0.25 was allowed and predicting no change gives 0.44. That supports a large change's direction, and not its size. The other quantities are unchecked. No measured shift was compared for Ca.", "limits": "There is no silicon channel, gate metal or fixed charge, and the layer was put at the interface by hand. The potentials have no explicit long-range electrostatics. PET-MAD's energies favour large dipoles more than r²SCAN's do, so it probably exaggerates differences between layers. The slab's free faces can set its gap. The melt's height is fixed by an assumed volume for each oxide, which the added thickness mostly repeats.", "note": "This is one small glass. Its step scatters from glass to glass by 0.6 to 1.2 V, depending on the layer, so only the mean of many is a prediction. A state's shares are as the DFT code divides it among the atoms, and another division would give other shares.", "zero_of_the_shifts": "The blank only adds HfO₂ to HfO₂, which should shift nothing, yet its vacuum step lies 0.26 ± 0.05 V from that of the stack with no layer, for an unknown cause. So the zero of these shifts is unsure by about that much, and those from the blank were mostly more negative than the measured ones.", "threshold_shift_of_all_cells_V": {"mean": -0.756, "standard_error": 0.079, "cells": 127, "mean_from_the_stack_with_no_layer": -0.495}, "r2SCAN": {"vacuum_step_hafnia_less_silica_eV": -1.565, "slab_gap_eV": 3.854, "highest_filled_state_shares": {"O": 0.91, "Si": 0.01, "Hf": 0.01, "Mg": 0.03, "Ca": 0.05}, "lowest_empty_state_shares": {"O": 0.38, "Si": 0.01, "Hf": 0.61, "Mg": 0.0, "Ca": 0.0}, "threshold_shift_V": 0.226, "largest_force_left_eV_per_angstrom": 0.112, "dopants": {"Ca": {"effective_coordination_number": 4.75, "oxygen_bond_angstrom": 2.342, "share_of_its_oxygens_on_Si": 0.36, "share_of_its_oxygens_on_Hf": 0.84}, "Mg": {"effective_coordination_number": 3.59, "oxygen_bond_angstrom": 1.977, "share_of_its_oxygens_on_Si": 0.67, "share_of_its_oxygens_on_Hf": 0.33}}, "Si_O_Si_bridges": 42, "oxygens_on_one_Si": 12, "O_O_bonds": 0}, "structure_from_the_learned_potentials": {"cell_angstrom": [10.5, 10.5, 29.0], "elements": "O Si O O O O Si O O O Si O O O Si O O Si O Si O Si O O O Si O Si Si O Si Si O O O O Si O O O O O Si O O O O O Si Si Si Si O O O O O O O O Si O O Si Si Si O O Si O Si O Hf O O O Hf Hf Hf O O O Hf Hf O O O Hf Hf O O Hf O O O O Hf O O Hf Hf Hf O O O O O O Hf O Hf O O O O O Hf O Hf Hf O Hf O Hf O O O O O O Hf O Hf O O O O O Hf Hf O O O O O Mg O O Ca O O Ca Ca O Mg Ca Ca O Ca O", "tags": "1010111101100101101110101000101111011100001000010010101001000001011011002222222111221221121211111221122211222111212121212121212122112212121112111111111111111111", "positions_angstrom": [[7.494, 1.521, 14.437], [9.276, 6.598, 9.102], [1.189, 10.071, 10.323], [2.996, 5.014, 5.385], [7.766, 1.794, 11.679], [9.763, 9.87, 15.024], [10.023, 4.484, 12.934], [8.997, 10.391, 10.425], [1.563, 6.036, 7.116], [8.83, 6.49, 10.644], [10.408, 0.302, 11.054], [9.256, 2.443, 7.67], [2.486, 1.594, 9.109], [0.871, 8.167, 13.53], [8.118, 1.306, 7.558], [6.328, 10.212, 10.958], [4.818, 5.353, 12.786], [5.619, 5.34, 8.656], [3.338, 0.766, 11.382], [2.619, 0.272, 10.009], [9.34, 3.092, 13.369], [3.418, 9.474, 7.639], [2.467, 2.24, 13.426], [8.483, 7.932, 8.584], [3.736, 9.486, 13.593], [4.455, 5.193, 6.088], [5.246, 6.572, 5.726], [1.819, 4.564, 6.452], [3.204, 2.325, 12.032], [4.248, 5.209, 7.746], [2.98, 9.25, 17.474], [0.845, 3.298, 10.539], [10.013, 7.493, 18.308], [0.039, 4.411, 11.399], [0.328, 7.123, 9.048], [6.745, 6.939, 12.11], [10.037, 9.12, 13.571], [2.393, 3.317, 11.016], [0.644, 3.569, 8.957], [4.739, 2.2, 7.802], [10.146, 8.079, 6.674], [4.772, 8.794, 7.063], [8.351, 6.9, 12.131], [6.522, 4.073, 8.137], [7.016, 1.912, 6.524], [3.622, 9.763, 9.242], [6.17, 6.789, 8.184], [4.728, 2.823, 12.15], [5.922, 2.996, 7.046], [5.887, 7.631, 6.81], [7.505, 0.647, 10.509], [8.675, 8.676, 7.158], [10.485, 10.408, 12.638], [8.685, 10.321, 7.207], [0.196, 1.872, 10.921], [0.257, 4.085, 6.349], [2.465, 3.141, 6.974], [8.825, 8.306, 12.837], [2.119, 8.528, 7.492], [7.323, 1.287, 8.973], [10.026, 3.853, 7.803], [3.101, 0.407, 6.906], [5.366, 3.873, 5.786], [5.284, 6.379, 11.618], [0.922, 7.451, 7.555], [7.853, 2.452, 13.153], [6.886, 3.759, 13.228], [9.201, 5.213, 8.203], [5.27, 3.87, 13.284], [5.413, 5.484, 10.246], [3.167, 1.871, 7.654], [7.318, 8.254, 6.32], [9.737, 2.33, 22.085], [8.382, 9.334, 23.546], [3.131, 5.83, 23.556], [8.382, 5.83, 23.547], [9.75, 5.829, 22.079], [7.08, 4.077, 23.185], [9.749, 9.331, 22.077], [10.082, 7.496, 15.832], [1.653, 2.964, 18.764], [9.579, 9.427, 20.038], [1.835, 7.58, 23.186], [7.087, 7.581, 23.177], [1.945, 5.826, 19.464], [8.323, 0.594, 21.595], [5.932, 2.332, 23.614], [0.303, 5.665, 18.365], [3.22, 7.547, 19.586], [3.073, 4.072, 21.605], [9.612, 4.103, 17.944], [1.827, 0.582, 23.193], [4.471, 5.922, 19.831], [4.287, 9.283, 20.004], [6.754, 9.084, 15.318], [4.152, 4.278, 17.63], [7.661, 0.172, 15.946], [0.679, 2.33, 23.615], [5.602, 4.078, 21.801], [5.481, 0.536, 19.052], [3.237, 3.968, 19.342], [4.497, 5.83, 22.083], [0.354, 4.078, 21.802], [5.942, 5.835, 23.605], [1.298, 5.441, 16.654], [9.591, 2.276, 19.92], [3.086, 7.582, 21.601], [5.601, 0.584, 21.801], [4.485, 2.332, 22.092], [4.236, 2.223, 19.878], [0.033, 9.084, 17.085], [2.934, 6.743, 14.519], [5.943, 9.329, 23.607], [6.119, 0.822, 17.147], [5.612, 7.582, 21.789], [8.688, 1.625, 17.272], [7.08, 0.583, 23.184], [5.911, 6.198, 15.979], [4.497, 9.332, 22.085], [0.13, 2.304, 17.458], [3.123, 2.333, 23.574], [8.36, 7.871, 19.495], [8.324, 4.071, 21.597], [8.202, 3.766, 19.448], [0.69, 5.834, 23.61], [3.974, 7.902, 17.576], [3.131, 9.333, 23.557], [7.03, 1.967, 19.475], [0.353, 0.585, 21.802], [3.072, 0.594, 21.606], [5.514, 5.897, 17.82], [6.973, 7.185, 18.324], [1.829, 4.077, 23.192], [8.374, 2.332, 23.565], [0.75, 4.83, 13.928], [0.364, 7.581, 21.792], [6.809, 4.429, 18.193], [8.337, 7.582, 21.592], [8.606, 0.559, 19.183], [1.072, 6.514, 14.95], [1.854, 8.8, 18.639], [0.689, 9.328, 23.608], [6.994, 9.772, 19.496], [9.204, 5.766, 19.929], [4.273, 7.635, 11.61], [2.805, 7.918, 12.943], [4.736, 3.526, 14.747], [2.01, 9.277, 16.178], [6.049, 3.045, 16.458], [0.284, 0.409, 18.153], [8.584, 9.476, 17.474], [4.752, 8.015, 15.115], [2.534, 3.729, 15.206], [1.167, 2.093, 15.889], [4.82, 9.661, 11.945], [7.829, 7.363, 16.123], [2.064, 0.716, 19.601], [3.638, 0.152, 17.882], [1.945, 0.35, 14.406], [8.992, 5.751, 13.1]]}, "structure_after_r2SCAN": {"cell_angstrom": [10.5, 10.5, 29.0], "elements": "O Si O O O O Si O O O Si O O O Si O O Si O Si O Si O O O Si O Si Si O Si Si O O O O Si O O O O O Si O O O O O Si Si Si Si O O O O O O O O Si O O Si Si Si O O Si O Si O Hf O O O Hf Hf Hf O O O Hf Hf O O O Hf Hf O O Hf O O O O Hf O O Hf Hf Hf O O O O O O Hf O Hf O O O O O Hf O Hf Hf O Hf O Hf O O O O O O Hf O Hf O O O O O Hf Hf O O O O O Mg O O Ca O O Ca Ca O Mg Ca Ca O Ca O", "tags": "1010111101100101101110101000101111011100001000010010101001000001011011002222222111221221121211111221122211222111212121212121212122112212121112111111111111111111", "positions_angstrom": [[7.433, 1.301, 14.37], [9.276, 6.598, 9.102], [1.158, 10.002, 10.211], [2.996, 5.014, 5.385], [7.778, 1.664, 11.653], [9.764, 9.7, 14.924], [9.958, 4.339, 12.918], [8.978, 10.299, 10.34], [1.563, 6.036, 7.116], [8.798, 6.405, 10.616], [10.385, 0.205, 10.977], [9.256, 2.443, 7.67], [2.486, 1.594, 9.109], [0.896, 8.037, 13.377], [8.118, 1.306, 7.558], [6.314, 10.119, 10.872], [4.846, 5.228, 12.767], [5.619, 5.34, 8.656], [3.252, 0.687, 11.376], [2.575, 0.247, 9.974], [9.302, 2.948, 13.401], [3.418, 9.474, 7.639], [2.463, 2.113, 13.415], [8.483, 7.932, 8.584], [3.771, 9.322, 13.491], [4.455, 5.193, 6.088], [5.246, 6.572, 5.726], [1.819, 4.564, 6.452], [3.162, 2.246, 12.013], [4.248, 5.209, 7.746], [2.94, 8.808, 17.232], [0.797, 3.223, 10.525], [9.914, 7.047, 18.035], [-0.08, 4.288, 11.371], [0.328, 7.123, 9.048], [6.726, 6.845, 12.127], [10.06, 8.972, 13.467], [2.328, 3.269, 11.046], [0.644, 3.569, 8.957], [4.739, 2.2, 7.802], [10.146, 8.079, 6.674], [4.772, 8.794, 7.063], [8.33, 6.785, 12.105], [6.522, 4.073, 8.137], [7.016, 1.912, 6.524], [3.622, 9.763, 9.242], [6.17, 6.789, 8.184], [4.696, 2.729, 12.058], [5.922, 2.996, 7.046], [5.887, 7.631, 6.81], [7.497, 0.561, 10.46], [8.675, 8.676, 7.158], [10.48, 10.283, 12.549], [8.685, 10.321, 7.207], [0.171, 1.777, 10.856], [0.257, 4.085, 6.349], [2.465, 3.141, 6.974], [8.841, 8.19, 12.736], [2.119, 8.528, 7.492], [7.323, 1.287, 8.973], [10.026, 3.853, 7.803], [3.101, 0.407, 6.906], [5.366, 3.873, 5.786], [5.29, 6.262, 11.604], [0.922, 7.451, 7.555], [7.831, 2.284, 13.136], [6.871, 3.592, 13.201], [9.201, 5.213, 8.203], [5.259, 3.725, 13.226], [5.445, 5.386, 10.24], [3.167, 1.871, 7.654], [7.318, 8.254, 6.32], [9.708, 1.886, 21.835], [8.354, 8.89, 23.296], [3.103, 5.386, 23.306], [8.353, 5.385, 23.297], [9.721, 5.384, 21.829], [7.052, 3.633, 22.935], [9.721, 8.887, 21.827], [10.032, 7.282, 15.55], [1.595, 2.605, 18.578], [9.567, 8.983, 19.787], [1.806, 7.135, 22.936], [7.058, 7.136, 22.927], [1.921, 5.407, 19.3], [8.295, 0.15, 21.346], [5.904, 1.888, 23.364], [0.274, 5.271, 18.198], [3.205, 7.095, 19.338], [3.045, 3.628, 21.355], [9.59, 3.728, 17.693], [1.799, 0.138, 22.943], [4.463, 5.482, 19.578], [4.266, 8.842, 19.758], [6.857, 8.682, 15.059], [4.058, 3.884, 17.378], [7.691, -0.224, 15.738], [0.651, 1.886, 23.365], [5.574, 3.633, 21.551], [5.449, 0.077, 18.834], [3.208, 3.557, 19.124], [4.469, 5.386, 21.833], [0.325, 3.633, 21.552], [5.913, 5.391, 23.355], [1.32, 5.301, 16.512], [9.558, 1.869, 19.673], [3.058, 7.138, 21.351], [5.573, 0.14, 21.551], [4.457, 1.887, 21.842], [4.189, 1.79, 19.627], [-0.001, 8.709, 16.94], [2.969, 6.543, 14.284], [5.914, 8.884, 23.357], [6.108, 0.324, 16.948], [5.584, 7.137, 21.539], [8.629, 1.255, 17.09], [7.052, 0.139, 22.934], [5.892, 5.817, 15.721], [4.468, 8.888, 21.835], [0.082, 1.923, 17.281], [3.095, 1.889, 23.324], [8.282, 7.472, 19.246], [8.296, 3.627, 21.347], [8.17, 3.343, 19.187], [0.662, 5.389, 23.36], [3.943, 7.479, 17.322], [3.102, 8.889, 23.307], [6.978, 1.522, 19.255], [0.325, 0.14, 21.552], [3.044, 0.15, 21.356], [5.481, 5.453, 17.535], [6.939, 6.723, 18.069], [1.8, 3.633, 22.942], [8.345, 1.888, 23.315], [0.724, 4.672, 13.852], [0.336, 7.136, 21.542], [6.771, 3.973, 17.918], [8.308, 7.138, 21.342], [8.564, 0.134, 18.976], [1.13, 6.363, 14.802], [1.821, 8.359, 18.411], [0.661, 8.883, 23.358], [6.964, 9.306, 19.292], [9.169, 5.319, 19.704], [4.282, 7.507, 11.517], [2.787, 7.801, 12.785], [4.717, 3.291, 14.655], [1.944, 8.853, 15.958], [6.081, 2.549, 16.229], [0.248, 0.031, 17.966], [8.544, 9.105, 17.301], [4.836, 7.688, 14.849], [2.552, 3.521, 15.223], [1.21, 1.792, 15.782], [4.812, 9.538, 11.833], [7.852, 6.888, 15.852], [2.054, 0.311, 19.354], [3.597, -0.287, 17.639], [2.018, 0.148, 14.309], [8.925, 5.614, 13.084]]}, "run_times": ["melt and quench of 2 cells with the learned potential PET-MAD, 64 runs (160 atoms): 1,933 to 5,438 s each on 4 vCPUs (AMD EPYC, Intel Xeon).", "r²SCAN relaxation, 127 runs (160 atoms): 93 to 488 s each on 16 vCPUs (AMD EPYC, Intel Xeon).", "HSE06 single point, 4 runs (160 atoms): 426 to 916 s each on 16 vCPUs (AMD EPYC, Intel Xeon)."]}